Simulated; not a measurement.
{"formula": "Rb2NaCdF6", "space_group": "Fm-3m", "property": "orbital make-up of the electronic states", "method": {"name": "r²SCAN, with Löwdin's projections of the states", "program": "our DFT code", "known_error": "In our tests on 61 crystals, our DFT code and VASP agreed within 0.05 eV on a centre and 1 point on a share nine times in ten, but another choice of orbitals often changes a share by 10 to 60% of itself, and typically moves a centre by 0.1 eV, or by 0.3 for an early metal's d and 0.7 for a metal's p."}, "notes": ["Our DFT code projects the states on free atoms' orbitals, made orthogonal by Löwdin's method, and our own script averages over energy, so counts and shares are approximate.", "A shell's centre is the mean energy of the middle 80% of its filled states, over all its element's atoms, and its marks are the means around their 10% and 90% points. Its count includes its share of the bonds, so a formally empty shell has one too.", "What a shell has below the lowest energy that is counted, as in the 2s bands of N, O and F, is left out, so its count can be short.", "In our tests against measurement (in arXiv:1505.05245 and arXiv:2007.11150), r²SCAN put the d states of Zn and Cd 1.6 to 3.2 eV too high.", "Energies are from the Fermi level, and states are counted down to −12 eV, or −17 for Rb 4p and Cd 4d. A shell may have gaps between its marks, so its centre is a mean and needn't be a level. Weight in a distant band can pull a mark far out, and the centre too.", "Densities of states are of both spins, and are converged to about 5%, except beside narrow peaks and in dips. Those at the Fermi level are averaged over about 0.1 eV, so beside a steep edge they take in its tail.", "The empty d shell of Rb isn't projected on, though those of Ca, Sr and Ba are. So the other atoms' figures take in part of that weight, and can read up to about a fifth higher than they would beside one of those three.", "The rest of the states lies in shells that aren't named, such as most elements' outer s, or in no orbital, as between the atoms. Most metals' empty p shells aren't projected on, so their neighbours' counts and shares take in part of that weight.", "These states are calculated without spin–orbit coupling, which would split Rb 4p.", "The remaining notes are on the crystal's structure and ground state.", "Without a U, r²SCAN can turn an insulating oxide or halide with moments into a metal.", "r²SCAN can give a metal moments that are too large, or that the real one lacks, and can choose the wrong order."], "caution": "The crystal's structure or ground state is in some doubt; see the notes after the results.", "structure": {"cell": {"a": 8.696}, "sites": [["Rb", "8c", 0.25, 0.25, 0.25], ["Na", "4a", 0, 0, 0], ["Cd", "4b", 0.5, 0.5, 0.5], ["F", "24e", 0.2558, 0, 0]], "relaxed_in": "r²SCAN", "starting_structure": "a calculated one from the Alexandria database"}, "values": {"filled_shells": {"Rb 4p": {"electrons_per_atom": 6.0, "centre_eV": -7.54, "lower_mark_eV": -7.7, "upper_mark_eV": -7.4}, "Cd 4d": {"electrons_per_atom": 9.7, "centre_eV": -5.81, "lower_mark_eV": -6.4, "upper_mark_eV": -3.3}, "F 2p": {"electrons_per_atom": 5.7, "centre_eV": -1.66, "lower_mark_eV": -3.4, "upper_mark_eV": -1.0}}, "states_at_the_fermi_level_per_eV_per_atom": null, "mean_states_per_eV_per_atom_in_ranges_from_the_fermi_level": {"−1.5 to 0 eV": 1.18, "−0.3 to 0 eV": 0.28, "0 to 0.3 eV": 0.33, "0 to 1.5 eV": 0.067}, "shares_at_the_fermi_level_percent": {"F 2p": 80, "Cd 4d": 19, "the rest": 1}, "states_at_the_fermi_level_per_eV_per_atom_of_its_element": null}, "ground_state": {"method": "r²SCAN", "program": "our DFT code", "energy_above_hull_meV_per_atom": 2, "magnetic_order": "ferromagnetic"}, "notes_on_the_results": {"notes": ["No value is given for the states at the Fermi level, since the states vary too steeply with energy there for an average to describe them.", "Within 1.5 eV of the Fermi level the density of states, per eV and atom and averaged over about 0.1 eV, is highest (3.69) at −1.40 eV. It stays above half of that from −1.73 to −1.07 eV, which reaches beyond those 1.5 eV. Within 1.5 eV of the Fermi level it is lowest (0.000) at the upper end of that range.", "The remaining notes are on the crystal's structure and ground state.", "The Cd ions lie on a symmetry axis and, by a rough count from the net moment, may have their d level partly filled. Uniform strains that split it led to no clearly lower state, but no run started from a Jahn–Teller distortion that alternates from ion to ion. So r²SCAN could have missed a gap that needs such a distortion, or an order of the orbitals or charges."]}, "run_times": {"this_property": ["Our DFT code, r²SCAN single point with density of states (10 atoms, 7×7×7 k-mesh, 13×13×13 k-mesh for the density of states, spin-polarised): 24 s on 16 vCPUs (Intel Xeon)."]}}